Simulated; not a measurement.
{"formula": "Al5O3N3", "space_group": "Pmm2", "property": "lattice thermal conductivity", "of": {"temperature_K": 600}, "method": {"name": "the phonons' Boltzmann equation with three-phonon, four-phonon and isotope scattering, and wave-like tunnelling between branches, on forces from r²SCAN", "program": "The DFT code, phono3py 4.13 and FourPhonon 1.3, with our own scripts for the force constants", "known_error": "In our test of r²SCAN near 300 K on 44 crystals that are bonded in three dimensions, it lay typically 13% above single crystals' measured values and 50% above polycrystals', and one in ten was off by a factor of 2."}, "notes": ["The conductivity is a mean over directions, for the perfect lattice as it is at 0 K, whether or not that survives to this temperature.", "The force constants were fitted to the forces in 128 randomly displaced supercells, with Born charges found by perturbation theory with r²SCAN.", "The strongest bonds set the cubic forces' share, which says little of a loosely held atom.", "The carriers' medians are weighted by the heat that each mode carries, and that of the free path needn't be the product of the other two. These medians follow whichever modes still carry the heat, so more scattering can raise them.", "The carriers' speed along a direction is only its part that way, and the figures that name no direction are of the mean.", "Branches are counted from the lowest at each wavevector.", "The phonons' mesh has 825 wavevectors, and a listed mode's share of the heat is that of all its equivalent wavevectors together. The modes nearest Γ also stand for the longer waves that the mesh misses, so their shares, and those of the lowest frequencies, depend on the mesh.", "Tunnelling between branches is in the conductivity, and is left out of the shares of the heat and of the medians.", "The grains' walls are taken to scatter every phonon. The values by axis within one grain include tunnelling.", "The crystal is taken as perfectly ordered, and any mixing of its elements on one kind of site, as in a solid solution, would usually lower the conductivity, and greatly if their masses differ widely.", "An element's sites are numbered in the order in which the structure lists them.", "Wavevectors q are in the reciprocal axes of the conventional cell.", "The remaining notes are on the crystal's structure and ground state.", "The gap in r²SCAN is typically 20 to 30% too narrow, by our tests."], "structure": {"cell": {"a": 3.059, "b": 9.286, "c": 4.369}, "sites": [["Al", "1a", 0, 0, 0], ["Al", "2g", 0, 0.3354, 0.0098], ["Al", "2h", 0.5, 0.1653, 0.5042], ["O", "1b", 0, 0.5, 0.8452], ["O", "2h", 0.5, 0.3075, 0.2291], ["N", "1c", 0.5, 0, 0.2529], ["N", "2g", 0, 0.1696, 0.7497]], "relaxed_in": "r²SCAN", "starting_structure": "a calculated one from the Alexandria database"}, "values": {"conductivity_W_per_m_K": 33, "conductivity_by_axis_W_per_m_K": {"a": 57, "b": 15, "c": 26}, "isotopically_pure_conductivity_W_per_m_K": 33, "conductivity_in_100_nm_grains_W_per_m_K": 21, "conductivity_by_axis_within_one_100_nm_grain_W_per_m_K": {"a": 38, "b": 9.3, "c": 16}, "frequency_below_which_heat_is_carried_in_100_nm_grains_cm-1": {"50%": 201, "90%": 444}, "percent_of_heat_by_the_lowest_three_branches_in_100_nm_grains": 47, "lattice_thermal_diffusivity_mm2_per_s": 10, "isochoric_heat_capacity_MJ_per_m3_K": 3.19, "heat_carriers": {"median_free_path_nm": 40, "median_speed_km_per_s": 4.7, "median_lifetime_ps": 7.8, "percent_of_heat_capacity_that_carries_half_the_heat": 2.4}, "heat_carriers_along_the_best_direction": {"median_speed_km_per_s": 4.4, "median_lifetime_ps": 6.5, "percent_of_heat_capacity_that_carries_half_the_heat": 2.2}, "heat_carriers_along_the_worst_direction": {"median_speed_km_per_s": 2.7, "median_lifetime_ps": 10.0, "percent_of_heat_capacity_that_carries_half_the_heat": 0.68}, "frequency_below_which_heat_is_carried_cm-1": {"50%": 152, "90%": 376}, "percent_of_heat_by_frequency_cm-1": {"0 to 50": 7, "50 to 100": 23, "100 to 150": 18, "150 to 200": 15, "200 to 250": 10, "250 to 300": 7, "300 to 350": 6, "350 to 400": 3, "400 to 450": 2, "450 to 500": 2, "over 500": 4}, "percent_of_heat_by_branch": {"1": 20, "2": 22, "3": 19, "4": 7, "5": 4, "6": 4, "7 to 33": 24}, "modes_that_carry_the_most_heat": [{"branch": 3, "at": "q = (1/15, 0, 0)", "equivalent_wavevectors": 2, "frequency_cm-1": 77, "speed_km_per_s": 10, "lifetime_ps": 42, "percent_of_heat": 2.2}, {"branch": 3, "at": "q = (1/15, 1/5, 1/11)", "equivalent_wavevectors": 8, "frequency_cm-1": 109, "speed_km_per_s": 9.3, "lifetime_ps": 16, "percent_of_heat": 2.1}, {"branch": 3, "at": "q = (1/15, 1/5, 0)", "equivalent_wavevectors": 4, "frequency_cm-1": 83, "speed_km_per_s": 9.3, "lifetime_ps": 24, "percent_of_heat": 1.7}, {"branch": 3, "at": "q = (0, 0, 1/11)", "equivalent_wavevectors": 2, "frequency_cm-1": 55, "speed_km_per_s": 7.9, "lifetime_ps": 58, "percent_of_heat": 1.7}, {"branch": 1, "at": "q = (1/15, 1/5, 0)", "equivalent_wavevectors": 4, "frequency_cm-1": 54, "speed_km_per_s": 6.0, "lifetime_ps": 54, "percent_of_heat": 1.6}, {"branch": 2, "at": "q = (0, 0, 1/11)", "equivalent_wavevectors": 2, "frequency_cm-1": 46, "speed_km_per_s": 6.5, "lifetime_ps": 66, "percent_of_heat": 1.3}, {"branch": 2, "at": "q = (1/15, 0, 0)", "equivalent_wavevectors": 2, "frequency_cm-1": 49, "speed_km_per_s": 6.8, "lifetime_ps": 56, "percent_of_heat": 1.3}, {"branch": 3, "at": "q = (1/15, 0, 1/11)", "equivalent_wavevectors": 4, "frequency_cm-1": 104, "speed_km_per_s": 9.8, "lifetime_ps": 16, "percent_of_heat": 1.3}], "heat_capacity_weighted_anharmonic_linewidth_percent_of_frequency": 0.79, "cubic_forces_at_classical_thermal_displacements_percent_of_harmonic": 18, "four_phonon_percent_of_heat_carrying_phonons_scattering": 10, "tunnelling_percent_of_conductivity": 1}, "ground_state": {"method": "r²SCAN", "program": "dft", "energy_above_hull_meV_per_atom": 117, "magnetic_order": "none"}, "notes_on_the_results": {"notes": ["The conductivity would be 13% higher without four-phonon scattering, and 5% lower in the relaxation-time approximation.", "Our own correction for the longest sound waves, which phono3py's mesh samples poorly, gives 9% of the conductivity.", "By the fitted force constants, the lowest optical mode at Γ is 118 cm⁻¹, moving the atoms mostly along a, with 65% of its kinetic energy on Al (45% on Al2 and 21% on Al3), 24% on O (24% on O2) and 11% on N (11% on N2); and the lowest mode of the waves that double the cell, at q = (0, 1/2, 0), is 40 cm⁻¹, moving the atoms mostly along a, with 65% of its kinetic energy on Al (28% on Al3 and 22% on Al2), 22% on N (14% on N2) and 12% on O (12% on O2). A mode can be low because its atoms are heavy, so these shares needn't show which atom is held most loosely.", "A separate calculation of its harmonic spectrum, by frozen waves, found no imaginary mode at its own wavevectors."]}, "run_times": {"this_property": ["Drawing of randomly displaced supercells: 2 s on 4 vCPUs (Intel Xeon).", "r²SCAN single point, 50 runs: from 5 s to 11 s (both of those: 55 atoms, 2×2×2 k-mesh) on 16 vCPUs, summing to 7.2 min.", "r²SCAN single point, 82 runs: from 7 s (33 atoms, 12 k-points) to 20 s (44 atoms, 12 k-points) on 4 vCPUs (AMD EPYC), summing to 19 min.", "r²SCAN DFPT permittivity and Born charges with their ground state (11 atoms, 72 k-points, further k-points of its own for the field's response): 30 s on 4 vCPUs (Intel Xeon Platinum 8124M).", "phono3py and FourPhonon, phonon Boltzmann transport with three-phonon scattering and randomly sampled four-phonon processes, after a fit of force constants to given forces (11 atoms, 825 three-phonon q-points): 3.4 min on 16 vCPUs (Intel Xeon).", "Together these used 4.1 vCPU-hours."]}}